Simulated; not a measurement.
{"formula": "Ca2ZrSi4O12", "space_group": "P2_1/m", "property": "surface energy and band edges", "of": {"face": "(0 0 1)", "terminations": ["2 O, with 2 Zr at 0.31 Å beneath it as cut", "O, with 2 O at 0.18 Å beneath it as cut"]}, "method": {"name": "r²SCAN on a slab, with HSE06 for the band edges that are marked so", "program": "dft", "known_error": "In our tests on ten faces, ionisation energies were on average 0.4 eV off in HSE06 and 0.8 in r²SCAN, and up to 1.1 and 1.7 too low (MgO), and seven faces' affinities 0.3 and 0.4 eV off on average, and up to 0.9 and 1.2; the surface energy is untested."}, "notes": ["The band edges are the crystal's own, and leave out the face's states in the gap, which either side may hold.", "The cut breaks 5.5 Ca–O (2.42 to 2.80 Å), 5.5 Zr–O (2.06 to 2.08 Å) and 2.7 Si–O (1.61 Å) bonds per nm², for the two new faces together.", "The slab's two sides differ, so its energy and stress are their means, and any pair of numbers is in the order of the terminations.", "The slab is bare and stoichiometric. A learned potential (PET-OMat) chose its cut and starting positions, from which r²SCAN relaxed it, with its middle held. A reconstruction may have been missed.", "The remaining notes are on the crystal's structure and ground state.", "The gap in r²SCAN is typically 20 to 30% too narrow, by our tests."], "caution": "Some of these results are doubtful; see the notes after them.", "values": {"mean_surface_energy_J_per_m2": 1.47, "ionisation_energy_eV": [7.64, 7.07], "electron_affinity_eV": [2.02, 1.45], "ionisation_energy_hse06_eV": [8.43, 7.87], "electron_affinity_hse06_eV": [1.69, 1.13], "filled_surface_states_above_valence_top_eV": 0.7, "empty_surface_states_below_conduction_bottom_eV": 0.51, "mean_tensile_surface_stress_averaged_over_directions_N_per_m": 0.7, "outer_atoms_move_out_from_slab_middle_A": [{"O": 0.16}, {"O": 0.04}]}, "structure": {"cell": {"a": 5.329, "b": 13.697, "c": 7.416, "beta": 109.05}, "sites": [["Ca", "2a", 0, 0, 0], ["Ca", "2e", 0.1673, 0.25, 0.3132], ["Zr", "2c", 0, 0, 0.5], ["Si", "4f", 0.4315, 0.6401, 0.8846], ["Si", "4f", 0.4338, 0.6381, 0.3199], ["O", "2e", 0.6301, 0.25, 0.6309], ["O", "2e", 0.6943, 0.25, 0.1917], ["O", "4f", 0.209, 0.5667, 0.3437], ["O", "4f", 0.2147, 0.5636, 0.7586], ["O", "4f", 0.2655, 0.1193, 0.5448], ["O", "4f", 0.2744, 0.1327, 0.1201], ["O", "4f", 0.402, 0.6266, 0.0952]], "relaxed_in": "r²SCAN", "starting_structure": "a calculated one from the Materials Project", "slab": {"atoms": 114, "thickness_A": 21.0, "surface_cell": {"a": 5.33, "b": 13.7, "gamma": 90.0}}}, "ground_state": {"method": "r²SCAN", "program": "dft", "energy_above_hull_meV_per_atom": 12, "magnetic_order": "none"}, "notes_on_the_results": {"notes": ["Relaxing forms new Si–O bonds of 1.69 Å in place of severed ones.", "It moves O atoms by up to 1.8 Å, so the values are of a face that has rearranged, and may no longer end as it was cut.", "The face's states suggest that broken Si–O bonds are left dangling, and a face that rebonds can have a far lower energy and other band edges."]}, "run_times": {"this_property": ["The learned potential PET-OMat, first guess at the structure, which DFT may not use (38 atoms): 12 s on 4 vCPUs (AMD EPYC).", "The learned potential PET-OMat, screening and relaxations of candidate slabs, 4 runs: from 6.3 min (at most 128 atoms, 1 face) to 20 min (at most 128 atoms, 12 faces) on 16 vCPUs, summing to 46 min.", "r²SCAN relaxation in a fixed cell, 8 runs (cell with vacuum): from 41 s (76 atoms, 6 k-points, 7 steps) to 2.8 min (114 atoms, 8 k-points, 10 steps) on 16 vCPUs, summing to 13 min.", "r²SCAN single point, 17 runs: from 12 s (38 atoms, 30 k-points) to 1.9 min (152 atoms, 8 k-points, cell with vacuum) on 16 vCPUs (AMD EPYC), summing to 11 min.", "r²SCAN single point with band energies, 4 runs (cell with vacuum): from 3.0 min (152 atoms, 6 k-points, bands at 17 k-points) to 5.4 min (152 atoms, 8 k-points, bands at 22 k-points) on 16 vCPUs (AMD EPYC), summing to 14 min.", "r²SCAN single point with band energies (38 atoms, 12 k-points, bands at 1 k-point): 21 s on 4 vCPUs (AMD EPYC).", "HSE06 single point with band energies (38 atoms, 12 k-points, bands at 2 k-points): 28 s on 16 vCPUs (AMD EPYC).", "HSE06 single point, 4 runs (cell with vacuum): from 77 s (76 atoms, 4 k-points) to 1.8 min (114 atoms, 2 k-points) on 16 vCPUs (AMD EPYC), summing to 6.0 min.", "Together these used 24 vCPU-hours.", "These runs were for 4 cuts of its faces together."]}}